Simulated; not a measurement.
{"formula": "LiInRh4O8", "space_group": "F-43m", "property": "electric field gradients and quadrupole couplings", "method": {"name": "r²SCAN", "program": "dft", "known_error": "In our tests on 74 crystals, 83 quadrupole couplings of various elements lay typically 10% from the measured ones, and within 25% four times in five, though small ones can be far off."}, "notes": ["The gradients are for atoms at rest. Vzz is the tensor's principal value of largest size. A coupling is the size of eQVzz/h, for the isotope's tabulated quadrupole moment Q (Stone, IAEA, INDC(NDS)-0833, 2021). A site's number counts its element's sites in the structure's order.", "Spin–orbit coupling is left out, which can move the gradients at and beside In. In our tests it moved some heavy elements' by next to nothing, and Bi's in Bi₂Se₃ by over half.", "The remaining notes are on the crystal's structure and ground state.", "The gap of an oxide of Zn, Cd, In or tetravalent Sn in r²SCAN is often half the real one."], "values": {"sites": {"Li": {"Vzz_1e21_V_per_m2": 0.0}, "In": {"Vzz_1e21_V_per_m2": 0.0}, "Rh": {"Vzz_1e21_V_per_m2": -2.14, "asymmetry": 0.0}, "O1": {"Vzz_1e21_V_per_m2": 2.69, "asymmetry": 0.0, "Vzz_axis": "along ⟨111⟩ (towards a neighbouring In)", "isotope": "17O", "quadrupole_coupling_size_MHz": 1.67, "highest_NQR_line_MHz": 0.5}, "O2": {"Vzz_1e21_V_per_m2": -3.85, "asymmetry": 0.0, "Vzz_axis": "along ⟨111⟩ (towards a neighbouring Li)", "isotope": "17O", "quadrupole_coupling_size_MHz": 2.38, "highest_NQR_line_MHz": 0.715}}}, "structure": {"cell": {"a": 8.648}, "sites": [["Li", "4a", 0, 0, 0], ["In", "4c", 0.25, 0.25, 0.25], ["Rh", "16e", 0.6272, 0.6272, 0.6272], ["O", "16e", 0.3885, 0.3885, 0.3885], ["O", "16e", 0.8615, 0.8615, 0.8615]], "relaxed_in": "r²SCAN", "starting_structure": "a calculated one from the Materials Cloud three-dimensional crystals database, as copied in the data set Massive Atomic Diversity"}, "ground_state": {"method": "r²SCAN", "program": "dft", "energy_above_hull_meV_per_atom": 5, "magnetic_order": "none"}, "notes_on_the_results": {"notes": ["By Löwdin's projections, O1's p orbital along the axis of Vzz holds 1.61 electrons, and the two across it 1.68 each on average; O2's p orbital along the axis of Vzz holds 1.72 electrons, and the two across it 1.60 each on average. These counts move charge from anions to cations, so they compare only between sites with like neighbours, and to about 0.03 electron. In our tests an imbalance of under 0.2 electron followed the gradient poorly."]}, "run_times": {"this_property": ["r²SCAN single point with electric field gradients (14 atoms, 6×6×6 k-mesh): 8 s on 4 vCPUs (AMD EPYC).", "r²SCAN single point (14 atoms, 6×6×6 k-mesh): 11 s on 4 vCPUs (AMD EPYC).", "Together these used 76 vCPU-seconds."]}}